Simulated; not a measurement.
{"formula": "KAg2SbS4", "space_group": "I-42m", "property": "piezoelectric response", "method": {"name": "r²SCAN+rVV10, from the Berry phases and stresses of strained cells, the Born charges and the vibrations at Γ, at 0 K, with the response to a field in r²SCAN", "program": "dft", "known_error": "In our tests of r²SCAN on three crystals like wurtzite, d₃₃ was 2 to 20% from the measured one, and a soft crystal's coefficients, or those whose electrons' and atoms' parts largely cancel, can be much further off."}, "notes": ["The values leave out spin–orbit coupling.", "The remaining notes are on the crystal's structure and ground state.", "r²SCAN+rVV10 puts Cu's and Ag's filled d levels too high, so such a compound's gap is typically 0.6 to 1.1 eV too narrow, and can close."], "values": {"largest_longitudinal_e_C_per_m2": null, "largest_longitudinal_d_pC_per_N": null, "largest_shear_d_pC_per_N": null, "size_of_hydrostatic_d_pC_per_N": null, "largest_longitudinal_g_mV_m_per_N": null, "largest_thickness_coupling_k2_percent": null, "largest_shear_thickness_coupling_k2_percent": null, "largest_clamped_film_e31f_C_per_m2": null, "largest_harvesting_figure_GPa": null, "e_C_per_m2": null, "d_pC_per_N": null}, "structure": {"cell": {"a": 6.865, "c": 8.349}, "sites": [["K", "2a", 0, 0, 0], ["Ag", "4d", 0, 0.5, 0.25], ["Sb", "2b", 0, 0, 0.5], ["S", "8i", 0.1996, 0.1996, 0.3409]], "relaxed_in": "r²SCAN+rVV10", "starting_structure": "a measured one from the Crystallography Open Database"}, "ground_state": {"method": "r²SCAN+rVV10", "program": "dft", "energy_above_hull_meV_per_atom": 8, "magnetic_order": "none"}, "notes_on_the_results": {"notes": ["No reliable coefficients were found. The lowest vibration at Γ has a frequency of 11i cm⁻¹, which is within its error of zero, so the calculation can't tell whether the crystal would distort. That vibration's kinetic energy is 100% Ag."]}, "run_times": {"this_property": ["r²SCAN+rVV10 finite-difference Γ-point phonons with their ground state (8 atoms, 5×5×5 k-mesh): 3.0 min on 4 vCPUs (Intel Xeon Platinum 8259CL).", "r²SCAN DFPT permittivity and Born charges with their ground state (8 atoms, 5×5×5 k-mesh, further k-points of its own for the field's response): 24 s on 16 vCPUs (AMD EPYC).", "Together these used 18 vCPU-minutes."]}}